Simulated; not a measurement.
{"material": "CoGa₃ on β-Ga₂O₃(100)", "family": "contacts to zinc oxide and gallium oxide", "design": {"semiconductor": "beta-Ga2O3", "face": "(100)", "contact": "CoGa3"}, "name": "CoGa₃ on β-Ga₂O₃(100)", "semiconductor": "beta-Ga2O3", "semiconductor_face": "(100)", "contact": "CoGa3", "contact_structure": "relaxed from COD 1536084", "contact_space_group": "P4_2/mnm", "spin": "none, so any magnetic order is left out", "terminating_element": null, "segregated_element": null, "method": "Periodic cells of alternating semiconductor and contact, each with two interfaces and its own orientation of the contact, which takes the strain. The learned potential PET-MAD chose each cell's endings and arrangement. The DFT code then relaxed all but the semiconductor's middle in r²SCAN (PAW, 480 eV). A barrier joins r²SCAN's Fermi level to the bulk's HSE06 band edges through the electrostatic potential in that middle. It and the interface energy are means of the cell's two interfaces. The interface energy is against the bulk semiconductor and the strained contact, whose strain energy is the learned potential's, at the chemical potentials given, which are in the middle of any range that is left free, and against the pure element for any added atoms. That with no reservoir has each cell at the potentials that favour it least, of those that the two crystals allow. A relaxation has settled once its forces are under 0.12 eV/Å and the next step promises under 0.03 eV, or once they are under 0.35 eV/Å and two steps have gained under 0.03 eV.", "check_against_measurements": {"summary": "This method failed its comparison with measurements on such contacts. Against published electron barriers of 28 contacts on ZnO and β-Ga₂O₃, it was 0.57 eV off (root mean square), and 0.28 eV too low on average. The difference between two contacts was 0.75 eV off, which is worse than the 0.25 eV of predicting none, as it makes barriers vary with the metal far more than measured ones do. Compounds and interface energies are unchecked. That comparison came before the search was made to favour stoichiometric faces, and a rerun of most of its cases was still worse than predicting none. The calculated gaps of ZnO and β-Ga₂O₃ are only 2.50 and 4.19 eV, against a measured 3.35 (as quoted in Allen's thesis, University of Canterbury, 2008) and 4.88 (as quoted by Mock et al., Physical Review B 96, 245205, 2017), so hole barriers are probably too low. So these values are this method's, and aren't known to be a real contact's.", "properties": {}}, "notes": ["every interface is clean and at 0 K; the search lets the outer 3 to 4 Å of each crystal mix, which for a reactive metal can take up most or all of the contact, as that may be only 11 Å thick", "the search is short and can miss the lowest arrangement, and the barriers have no image lowering or band bending", "the k-mesh is shifted to leave out the zone's centre, so states at a band's very edge aren't sampled; a negative barrier means that the Fermi level lies in the band, and its size is rough", "in choosing the cells, any more or less O than a stoichiometric face has was priced at whichever end of the semiconductor's range of chemical potentials favours it least"], "caution": "Some of these results are doubtful; see the notes after them.", "electron_barrier_eV": 0.86, "hole_barrier_eV": 3.33, "hse06_band_gap_eV": 4.19, "interface_energy_J_per_m2": 1.43, "interface_energy_with_no_reservoir_J_per_m2": 1.5, "values_are": "means over the cells", "cells_without_a_result": 0, "barrier_standard_error_eV": 0.16, "barrier_standard_error_is": "from the 0.27 eV by which such a contact's cells usually scatter", "chemical_potentials_against_the_elements_eV": {"Ga": -0.13, "O": -3.39, "Co": -0.39}, "cells": [{"contact_face": "(101)", "contact_strains_percent": [2.4, -6.0], "area_angstrom2": 52.9, "formula": "Co16Ga90O72", "electron_barrier_eV": 0.6, "hole_barrier_eV": 3.59, "interface_energy_J_per_m2": 1.55, "k_mesh": [6, 4, 1], "largest_force_eV_per_angstrom": 0.044, "relaxation_settled": true, "thickest_mixed_layer_angstrom": 0.0, "contact_atoms": 58, "contact_atoms_over_3.6_angstrom_from_the_semiconductors": 42, "structure_from_the_learned_potential": {"lattice_angstrom": [[0.0, 5.808, 0.0], [-9.115, 0.0, 0.0], [1.86, 1.48, 41.183]], "species": ["Ga", "Ga", "Ga", "Ga", "Co", "Co", "Ga", "Ga", "Ga", "Ga", "Ga", "Co", "Co", "Ga", "O", "O", "O", "O", "Ga", "Ga", "O", "O", "Ga", "Ga", "Ga", "Ga", "O", "O", "O", "O", "O", "O", "Ga", "Ga", "Ga", "Ga", "Ga", "Ga", "O", "O", "O", "O", "O", "O", "O", "O", "O", "O", "O", "O", "Ga", "Ga", "Ga", "Ga", "Ga", "Ga", "O", "O", "O", "O", "O", "O", "Ga", "Ga", "Ga", "Ga", "Ga", "Ga", "O", "O", "O", "O", "O", "O", "O", "O", "O", "O", "O", "O", "Ga", "Ga", "Ga", "Ga", "Ga", "Ga", "O", "O", "O", "O", "O", "O", "Ga", "Ga", "Ga", "Ga", "Ga", "Ga", "O", "O", "O", "O", "O", "O", "O", "O", "O", "O", "O", "O", "Ga", "Ga", "Ga", "Ga", "Ga", "Ga", "O", "O", "O", "O", "O", "O", "Ga", "Ga", "Ga", "Ga", "O", "O", "Ga", "Ga", "O", "O", "O", "O", "Ga", "Co", "Co", "Ga", "Ga", "Ga", "Ga", "Ga", "Co", "Co", "Ga", "Ga", "Ga", "Ga", "Ga", "Ga", "Co", "Co", "Ga", "Ga", "Ga", "Ga", "Ga", "Ga", "Co", "Co", "Ga", "Ga", "Ga", "Ga", "Ga", "Ga", "Co", "Co", "Ga", "Ga", "Ga", "Ga", "Ga", "Ga", "Co", "Co", "Ga", "Ga"], "cartesian_positions_angstrom": [[-0.413, 4.437, -16.133], [-5.014, 1.381, -16.046], [-2.401, 2.427, -15.542], [-6.913, 3.339, -15.478], [-8.092, 5.25, -14.539], [-3.548, 0.548, -14.527], [-1.023, 0.502, -14.11], [-5.589, 5.272, -13.988], [-0.164, 3.467, -13.575], [-2.996, 4.403, -13.473], [-4.724, 2.167, -13.185], [-2.183, 2.314, -13.18], [-6.846, 3.486, -13.148], [-7.558, 1.258, -13.102], [-7.851, 1.383, -11.138], [-1.562, 1.67, -11.101], [-7.619, 4.107, -11.021], [-4.541, 1.679, -11.003], [-5.955, 3.056, -10.888], [-2.99, 3.057, -10.831], [-4.476, 4.321, -10.886], [-1.422, 4.268, -10.888], [-0.026, 2.871, -10.747], [-1.515, 0.096, -10.045], [-7.644, 5.717, -10.032], [-4.552, 0.117, -9.995], [-6.116, 0.058, -9.04], [-3.017, 0.129, -8.997], [-0.015, 0.057, -8.983], [-6.083, 2.885, -8.971], [-3.013, 2.913, -8.912], [-9.106, 2.856, -8.868], [-4.556, 2.934, -7.895], [-7.564, 2.908, -7.849], [-1.523, 2.934, -7.82], [-6.08, 5.755, -7.049], [-3.039, 5.76, -7.044], [-0.001, 5.742, -7.032], [-4.563, 4.553, -7.05], [-7.588, 4.534, -7.024], [-1.523, 4.546, -6.979], [-4.568, 1.355, -6.917], [-7.583, 1.333, -6.889], [-1.517, 1.342, -6.878], [-3.05, 0.152, -5.072], [0.007, 0.15, -5.066], [-6.069, 0.149, -5.071], [-3.038, 2.77, -4.931], [0.0, 2.77, -4.931], [-6.076, 2.77, -4.931], [-1.519, 1.561, -4.864], [-7.596, 1.561, -4.864], [-4.557, 1.561, -4.864], [-3.038, 4.38, -4.054], [0.0, 4.38, -4.054], [-6.076, 4.38, -4.054], [-1.519, 4.423, -3.02], [-7.596, 4.423, -3.02], [-4.557, 4.423, -3.02], [-1.519, 1.426, -2.931], [-7.596, 1.426, -2.931], [-4.557, 1.426, -2.931], [0.0, 1.469, -1.897], [-6.076, 1.469, -1.897], [-3.038, 1.469, -1.897], [-1.519, 4.288, -1.087], [-7.596, 4.288, -1.087], [-4.557, 4.288, -1.087], [0.0, 3.079, -1.02], [-6.076, 3.079, -1.02], [-3.038, 3.079, -1.02], [0.0, 5.69, -0.913], [-6.076, 5.69, -0.913], [-3.038, 5.69, -0.913], [-1.519, 4.504, 0.913], [-7.596, 4.504, 0.913], [-4.557, 4.504, 0.913], [-1.519, 1.308, 1.02], [-7.596, 1.308, 1.02], [-4.557, 1.308, 1.02], [0.0, 0.099, 1.087], [-6.076, 0.099, 1.087], [-3.038, 0.099, 1.087], [-1.519, 2.918, 1.897], [-7.596, 2.918, 1.897], [-4.557, 2.918, 1.897], [0.0, 2.961, 2.931], [-6.076, 2.961, 2.931], [-3.038, 2.961, 2.931], [0.0, 5.772, 3.02], [-6.076, 5.772, 3.02], [-3.038, 5.772, 3.02], [-7.596, 0.006, 4.054], [-4.557, 0.006, 4.054], [-1.519, 0.006, 4.054], [0.0, 2.826, 4.864], [-6.076, 2.826, 4.864], [-3.038, 2.826, 4.864], [-7.596, 1.616, 4.931], [-4.557, 1.616, 4.931], [-1.519, 1.616, 4.931], [-7.602, 4.236, 5.067], [-4.545, 4.234, 5.072], [-1.525, 4.238, 5.072], [-6.078, 3.044, 6.878], [-0.013, 3.054, 6.889], [-3.027, 3.031, 6.917], [-6.073, 5.649, 6.982], [-0.008, 5.66, 7.028], [-3.033, 5.641, 7.053], [-7.596, 4.453, 7.032], [-4.558, 4.435, 7.044], [-1.517, 4.44, 7.049], [-6.072, 1.454, 7.821], [-0.03, 1.48, 7.851], [-3.038, 1.453, 7.895], [-7.603, 1.53, 8.869], [-4.582, 1.472, 8.913], [-1.513, 1.503, 8.971], [-7.579, 4.328, 8.982], [-4.576, 4.255, 8.997], [-1.48, 4.326, 9.039], [-3.042, 4.269, 9.997], [-9.066, 4.476, 10.032], [-6.079, 4.29, 10.045], [-7.57, 1.513, 10.748], [-6.172, 0.116, 10.89], [-3.119, 0.065, 10.89], [-4.608, 1.329, 10.832], [-1.642, 1.33, 10.888], [-3.052, 2.706, 11.004], [-9.092, 0.279, 11.018], [-6.033, 2.715, 11.1], [-8.861, 3.0, 11.136], [-0.029, 3.135, 13.1], [-5.414, 2.083, 13.182], [-0.748, 0.91, 13.15], [-2.868, 2.231, 13.18], [-4.592, 5.8, 13.468], [-7.428, 0.918, 13.572], [-2.005, 4.928, 13.994], [-6.566, 3.899, 14.111], [-4.044, 3.847, 14.523], [-8.615, 4.954, 14.542], [-0.678, 1.055, 15.481], [-5.195, 1.966, 15.542], [-2.589, 3.002, 16.05], [-7.182, 5.761, 16.142], [0.034, 3.768, 16.459], [-4.536, 4.988, 16.487], [-5.688, 0.924, 17.621], [-1.139, 2.048, 17.59], [-7.738, 2.052, 17.938], [-3.178, 0.925, 17.943], [-0.45, 5.812, 18.24], [-5.006, 2.958, 18.281], [-6.838, 4.944, 18.738], [-2.276, 3.833, 18.71], [-8.892, 3.813, 19.051], [-4.327, 4.962, 19.051], [-0.93, 2.022, 20.11], [-5.484, 0.94, 20.126], [-7.427, 2.933, 20.594], [-2.868, 5.838, 20.597], [-4.807, 3.853, 21.074], [-0.255, 4.932, 21.06], [-1.406, 0.916, 22.132], [-5.954, 2.062, 22.133], [-3.459, 2.044, 22.468], [-8.011, 0.926, 22.443], [-5.295, 5.863, 22.937], [-0.727, 2.918, 22.906], [-2.555, 4.946, 23.239], [-7.112, 3.824, 23.24], [-4.592, 3.827, 23.594], [-9.159, 4.953, 23.564], [-5.772, 2.103, 24.721], [-1.201, 0.886, 24.696]]}, "structure_relaxed_in_r2scan": {"lattice_angstrom": [[0.0, 5.808, 0.0], [-9.115, 0.0, 0.0], [1.804, 1.435, 41.276]], "species": ["Ga", "Ga", "Ga", "Ga", "Co", "Co", "Ga", "Ga", "Ga", "Ga", "Ga", "Co", "Co", "Ga", "O", "O", "O", "O", "Ga", "Ga", "O", "O", "Ga", "Ga", "Ga", "Ga", "O", "O", "O", "O", "O", "O", "Ga", "Ga", "Ga", "Ga", "Ga", "Ga", "O", "O", "O", "O", "O", "O", "O", "O", "O", "O", "O", "O", "Ga", "Ga", "Ga", "Ga", "Ga", "Ga", "O", "O", "O", "O", "O", "O", "Ga", "Ga", "Ga", "Ga", "Ga", "Ga", "O", "O", "O", "O", "O", "O", "O", "O", "O", "O", "O", "O", "Ga", "Ga", "Ga", "Ga", "Ga", "Ga", "O", "O", "O", "O", "O", "O", "Ga", "Ga", "Ga", "Ga", "Ga", "Ga", "O", "O", "O", "O", "O", "O", "O", "O", "O", "O", "O", "O", "Ga", "Ga", "Ga", "Ga", "Ga", "Ga", "O", "O", "O", "O", "O", "O", "Ga", "Ga", "Ga", "Ga", "O", "O", "Ga", "Ga", "O", "O", "O", "O", "Ga", "Co", "Co", "Ga", "Ga", "Ga", "Ga", "Ga", "Co", "Co", "Ga", "Ga", "Ga", "Ga", "Ga", "Ga", "Co", "Co", "Ga", "Ga", "Ga", "Ga", "Ga", "Ga", "Co", "Co", "Ga", "Ga", "Ga", "Ga", "Ga", "Ga", "Co", "Co", "Ga", "Ga", "Ga", "Ga", "Ga", "Ga", "Co", "Co", "Ga", "Ga"], "cartesian_positions_angstrom": [[-0.479, 4.471, -16.07], [-5.055, 1.389, -16.02], [-2.389, 2.425, -15.58], [-6.916, 3.421, -15.572], [-8.052, 5.271, -14.584], [-3.527, 0.552, -14.588], [-1.02, 0.512, -14.13], [-5.569, 5.304, -14.026], [-0.11, 3.473, -13.553], [-2.976, 4.446, -13.471], [-4.666, 2.241, -13.256], [-2.168, 2.357, -13.262], [-6.781, 3.477, -13.265], [-7.603, 1.308, -13.163], [-7.75, 1.448, -11.089], [-1.544, 1.659, -11.035], [-7.613, 4.127, -10.942], [-4.541, 1.673, -10.966], [-6.0, 3.006, -10.903], [-3.003, 3.03, -10.835], [-4.509, 4.294, -10.863], [-1.452, 4.256, -10.843], [-0.023, 2.89, -10.754], [-1.518, 0.084, -10.014], [-7.626, 5.748, -10.014], [-4.554, 0.097, -9.988], [-6.104, 0.06, -8.993], [-3.027, 0.112, -8.962], [-0.007, 0.055, -8.957], [-6.085, 2.882, -8.937], [-3.021, 2.916, -8.887], [-9.108, 2.86, -8.852], [-4.563, 2.934, -7.891], [-7.57, 2.916, -7.85], [-1.524, 2.936, -7.827], [-6.079, 5.75, -7.045], [-3.042, 5.752, -7.038], [-0.001, 5.741, -7.03], [-4.564, 4.542, -6.998], [-7.591, 4.531, -6.978], [-1.523, 4.54, -6.948], [-4.568, 1.353, -6.882], [-7.588, 1.336, -6.862], [-1.518, 1.343, -6.856], [-3.047, 0.16, -5.039], [0.005, 0.159, -5.036], [-6.072, 0.158, -5.039], [-3.038, 2.77, -4.931], [0.0, 2.77, -4.931], [-6.076, 2.77, -4.931], [-1.519, 1.561, -4.864], [-7.596, 1.561, -4.864], [-4.557, 1.561, -4.864], [-3.038, 4.38, -4.054], [0.0, 4.38, -4.054], [-6.076, 4.38, -4.054], [-1.519, 4.423, -3.02], [-7.596, 4.423, -3.02], [-4.557, 4.423, -3.02], [-1.519, 1.426, -2.931], [-7.596, 1.426, -2.931], [-4.557, 1.426, -2.931], [0.0, 1.469, -1.897], [-6.076, 1.469, -1.897], [-3.038, 1.469, -1.897], [-1.519, 4.288, -1.087], [-7.596, 4.288, -1.087], [-4.557, 4.288, -1.087], [0.0, 3.079, -1.02], [-6.076, 3.079, -1.02], [-3.038, 3.079, -1.02], [0.0, 5.69, -0.913], [-6.076, 5.69, -0.913], [-3.038, 5.69, -0.913], [-1.519, 4.504, 0.913], [-7.596, 4.504, 0.913], [-4.557, 4.504, 0.913], [-1.519, 1.308, 1.02], [-7.596, 1.308, 1.02], [-4.557, 1.308, 1.02], [0.0, 0.099, 1.087], [-6.076, 0.099, 1.087], [-3.038, 0.099, 1.087], [-1.519, 2.918, 1.897], [-7.596, 2.918, 1.897], [-4.557, 2.918, 1.897], [0.0, 2.961, 2.931], [-6.076, 2.961, 2.931], [-3.038, 2.961, 2.931], [0.0, 5.772, 3.02], [-6.076, 5.772, 3.02], [-3.038, 5.772, 3.02], [-7.596, 0.006, 4.054], [-4.557, 0.006, 4.054], [-1.519, 0.006, 4.054], [0.0, 2.826, 4.864], [-6.076, 2.826, 4.864], [-3.038, 2.826, 4.864], [-7.596, 1.616, 4.931], [-4.557, 1.616, 4.931], [-1.519, 1.616, 4.931], [-7.6, 4.228, 5.035], [-4.548, 4.227, 5.038], [-1.522, 4.229, 5.039], [-6.077, 3.046, 6.855], [-0.008, 3.054, 6.861], [-3.027, 3.036, 6.882], [-6.071, 5.657, 6.944], [-0.003, 5.667, 6.975], [-3.031, 5.656, 6.996], [-7.593, 4.456, 7.028], [-4.554, 4.445, 7.036], [-1.516, 4.448, 7.043], [-6.07, 1.453, 7.826], [-0.024, 1.473, 7.848], [-3.033, 1.454, 7.89], [-7.601, 1.532, 8.851], [-4.573, 1.475, 8.887], [-1.51, 1.509, 8.936], [-7.585, 4.336, 8.953], [-4.567, 4.277, 8.959], [-1.488, 4.329, 8.991], [-3.039, 4.293, 9.983], [-9.08, 4.454, 10.01], [-6.075, 4.308, 10.011], [-7.57, 1.504, 10.753], [-6.144, 0.136, 10.842], [-3.085, 0.094, 10.861], [-4.591, 1.36, 10.836], [-1.595, 1.382, 10.9], [-3.05, 2.718, 10.962], [-9.094, 0.266, 10.941], [-6.047, 2.734, 11.033], [-8.951, 2.949, 11.086], [0.023, 3.093, 13.156], [-5.412, 2.045, 13.252], [-0.798, 0.922, 13.253], [-2.912, 2.164, 13.246], [-4.602, 5.765, 13.462], [-7.467, 0.928, 13.548], [-2.009, 4.905, 14.015], [-6.558, 3.89, 14.118], [-4.049, 3.85, 14.577], [-8.638, 4.938, 14.575], [-0.662, 0.982, 15.559], [-5.188, 1.978, 15.569], [-2.523, 3.015, 16.012], [-7.098, 5.739, 16.062], [0.018, 3.78, 16.506], [-4.539, 4.967, 16.523], [-5.718, 0.922, 17.641], [-1.167, 2.017, 17.616], [-7.773, 2.004, 17.994], [-3.222, 0.951, 17.998], [-0.489, 5.79, 18.291], [-5.054, 2.961, 18.296], [-6.88, 4.95, 18.755], [-2.316, 3.8, 18.736], [-8.919, 3.79, 19.088], [-4.349, 4.953, 19.085], [-0.946, 2.005, 20.16], [-5.504, 0.932, 20.162], [-7.441, 2.92, 20.632], [-2.883, 5.825, 20.631], [-4.821, 3.835, 21.101], [-0.261, 4.913, 21.1], [-1.417, 0.888, 22.177], [-5.963, 2.052, 22.176], [-3.448, 2.044, 22.526], [-8.0, 0.89, 22.51], [-5.272, 5.86, 22.968], [-0.708, 2.881, 22.962], [-2.544, 4.888, 23.264], [-7.107, 3.841, 23.267], [-4.602, 3.824, 23.648], [-9.166, 4.919, 23.624], [-5.791, 2.058, 24.757], [-1.231, 0.877, 24.738]]}}, {"contact_face": "(001)", "contact_strains_percent": [-1.7, -6.0], "area_angstrom2": 35.3, "formula": "Co10Ga60O44", "electron_barrier_eV": 1.08, "hole_barrier_eV": 3.11, "interface_energy_J_per_m2": 1.43, "rough_electron_barriers_at_the_semiconductors_upper_and_lower_faces_from_the_field_in_its_middle_eV": [1.23, 0.93], "k_mesh": [6, 4, 1], "largest_force_eV_per_angstrom": 0.082, "relaxation_settled": true, "thickest_mixed_layer_angstrom": 0.0, "contact_atoms": 42, "contact_atoms_over_3.6_angstrom_from_the_semiconductors": 29, "structure_from_the_learned_potential": {"lattice_angstrom": [[0.0, 5.808, 0.0], [-6.077, 0.0, 0.0], [-2.167, -1.282, 39.978]], "species": ["Ga", "Co", "Co", "Ga", "Ga", "O", "Ga", "Ga", "O", "O", "O", "O", "Ga", "Ga", "Ga", "Ga", "O", "O", "O", "O", "O", "O", "O", "O", "Ga", "Ga", "Ga", "Ga", "O", "O", "O", "O", "Ga", "Ga", "Ga", "Ga", "O", "O", "O", "O", "O", "O", "O", "O", "Ga", "Ga", "Ga", "Ga", "O", "O", "O", "O", "Ga", "Ga", "Ga", "Ga", "O", "O", "O", "O", "O", "O", "O", "O", "Ga", "Ga", "Ga", "Ga", "O", "O", "O", "O", "Ga", "Ga", "Ga", "O", "O", "O", "Ga", "Ga", "Ga", "Ga", "Ga", "Ga", "Co", "Co", "Ga", "Ga", "Ga", "Ga", "Ga", "Co", "Ga", "Co", "Ga", "Ga", "Ga", "Ga", "Ga", "Co", "Ga", "Co", "Ga", "Ga", "Ga", "Ga", "Ga", "Co", "Ga", "Co", "Ga", "Ga", "Ga", "Ga"], "cartesian_positions_angstrom": [[-2.429, 0.163, -12.357], [-4.448, 4.893, -12.14], [-0.279, 0.91, -12.061], [-0.018, 2.974, -10.936], [-3.275, 3.702, -10.573], [-1.492, 4.094, -10.625], [-4.666, 0.228, -10.148], [-1.38, 0.141, -10.036], [-3.059, 0.094, -9.108], [-6.02, 2.871, -8.928], [-3.127, 2.846, -8.922], [-6.009, 0.07, -8.89], [-1.516, 2.929, -7.939], [-4.59, 2.922, -7.771], [-3.039, 5.77, -7.085], [-0.0, 5.73, -7.011], [-1.541, 4.535, -7.06], [-4.537, 4.536, -6.94], [-1.539, 1.363, -6.919], [-4.545, 1.332, -6.849], [-3.019, 0.152, -5.066], [-0.019, 0.151, -5.062], [-3.038, 2.77, -4.931], [0.0, 2.77, -4.931], [-1.519, 1.561, -4.864], [-4.557, 1.561, -4.864], [-3.038, 4.38, -4.054], [0.0, 4.38, -4.054], [-1.519, 4.423, -3.02], [-4.557, 4.423, -3.02], [-1.519, 1.426, -2.931], [-4.557, 1.426, -2.931], [0.0, 1.469, -1.897], [-3.038, 1.469, -1.897], [-1.519, 4.288, -1.087], [-4.557, 4.288, -1.087], [0.0, 3.079, -1.02], [-3.038, 3.079, -1.02], [0.0, 5.69, -0.913], [-3.038, 5.69, -0.913], [-1.519, 4.504, 0.913], [-4.557, 4.504, 0.913], [-1.519, 1.308, 1.02], [-4.557, 1.308, 1.02], [0.0, 0.099, 1.087], [-3.038, 0.099, 1.087], [-1.519, 2.918, 1.897], [-4.557, 2.918, 1.897], [0.0, 2.961, 2.931], [-3.038, 2.961, 2.931], [0.0, 5.772, 3.02], [-3.038, 5.772, 3.02], [-4.557, 0.006, 4.054], [-1.519, 0.006, 4.054], [0.0, 2.826, 4.864], [-3.038, 2.826, 4.864], [-4.557, 1.616, 4.931], [-1.519, 1.616, 4.931], [-4.543, 4.227, 5.049], [-1.532, 4.229, 5.048], [-0.002, 3.056, 6.863], [-3.034, 3.034, 6.891], [0.004, 5.567, 6.968], [-3.04, 5.636, 7.026], [-1.546, 4.418, 7.057], [-4.529, 4.41, 7.068], [-5.997, 1.414, 7.706], [-3.109, 1.452, 7.91], [-1.455, 1.485, 8.772], [-4.628, 1.512, 8.857], [-1.563, 4.311, 9.065], [-4.496, 4.314, 9.13], [0.006, 4.014, 9.981], [-3.024, 4.468, 10.259], [-1.161, 1.094, 10.517], [-2.87, 0.485, 10.956], [-0.222, 2.571, 11.139], [-0.176, 5.463, 11.183], [-2.626, 3.595, 12.662], [-3.56, 0.758, 12.699], [-5.46, 2.338, 12.884], [-0.379, 5.486, 13.054], [-1.634, 1.672, 14.215], [-4.497, 4.422, 14.356], [-2.434, 5.368, 14.502], [-0.569, 3.647, 14.528], [-0.565, 5.453, 16.094], [-2.475, 3.559, 16.076], [-3.576, 0.712, 16.206], [-5.51, 2.506, 16.231], [-1.507, 1.603, 17.842], [-5.491, 0.728, 17.843], [-4.537, 4.514, 17.817], [-3.584, 2.492, 17.869], [-5.502, 2.519, 19.444], [-3.584, 0.705, 19.456], [-2.439, 3.611, 19.589], [-0.54, 5.43, 19.599], [-4.533, 4.511, 21.18], [-0.542, 3.632, 21.194], [-1.492, 1.611, 21.235], [-2.45, 5.402, 21.199], [-0.53, 5.384, 22.825], [-2.474, 3.635, 22.813], [-3.598, 0.683, 22.952], [-5.464, 2.553, 22.952], [-1.484, 1.65, 24.475], [-5.482, 0.728, 24.528], [-4.518, 4.526, 24.677], [-3.584, 2.498, 24.545], [-5.568, 2.428, 26.186], [-3.439, 0.824, 26.211], [-2.402, 3.476, 26.402], [-0.677, 5.597, 26.353]]}, "structure_relaxed_in_r2scan": {"lattice_angstrom": [[0.0, 5.808, 0.0], [-6.077, 0.0, 0.0], [-2.136, -1.293, 39.933]], "species": ["Ga", "Co", "Co", "Ga", "Ga", "O", "Ga", "Ga", "O", "O", "O", "O", "Ga", "Ga", "Ga", "Ga", "O", "O", "O", "O", "O", "O", "O", "O", "Ga", "Ga", "Ga", "Ga", "O", "O", "O", "O", "Ga", "Ga", "Ga", "Ga", "O", "O", "O", "O", "O", "O", "O", "O", "Ga", "Ga", "Ga", "Ga", "O", "O", "O", "O", "Ga", "Ga", "Ga", "Ga", "O", "O", "O", "O", "O", "O", "O", "O", "Ga", "Ga", "Ga", "Ga", "O", "O", "O", "O", "Ga", "Ga", "Ga", "O", "O", "O", "Ga", "Ga", "Ga", "Ga", "Ga", "Ga", "Co", "Co", "Ga", "Ga", "Ga", "Ga", "Ga", "Co", "Ga", "Co", "Ga", "Ga", "Ga", "Ga", "Ga", "Co", "Ga", "Co", "Ga", "Ga", "Ga", "Ga", "Ga", "Co", "Ga", "Co", "Ga", "Ga", "Ga", "Ga"], "cartesian_positions_angstrom": [[-2.443, 0.147, -12.329], [-4.48, 4.865, -12.121], [-0.313, 0.928, -12.029], [0.04, 3.022, -10.988], [-3.289, 3.714, -10.565], [-1.487, 4.07, -10.562], [-4.684, 0.266, -10.167], [-1.381, 0.12, -10.016], [-3.069, 0.101, -9.085], [-6.004, 2.852, -8.914], [-3.131, 2.855, -8.899], [-6.006, 0.064, -8.874], [-1.506, 2.935, -7.962], [-4.59, 2.928, -7.758], [-3.037, 5.773, -7.089], [-0.0, 5.73, -7.004], [-1.541, 4.534, -7.047], [-4.535, 4.541, -6.914], [-1.534, 1.367, -6.906], [-4.545, 1.332, -6.829], [-3.017, 0.158, -5.044], [-0.021, 0.157, -5.04], [-3.038, 2.77, -4.931], [0.0, 2.77, -4.931], [-1.519, 1.561, -4.864], [-4.557, 1.561, -4.864], [-3.038, 4.38, -4.054], [0.0, 4.38, -4.054], [-1.519, 4.423, -3.02], [-4.557, 4.423, -3.02], [-1.519, 1.426, -2.931], [-4.557, 1.426, -2.931], [0.0, 1.469, -1.897], [-3.038, 1.469, -1.897], [-1.519, 4.288, -1.087], [-4.557, 4.288, -1.087], [0.0, 3.079, -1.02], [-3.038, 3.079, -1.02], [0.0, 5.69, -0.913], [-3.038, 5.69, -0.913], [-1.519, 4.504, 0.913], [-4.557, 4.504, 0.913], [-1.519, 1.308, 1.02], [-4.557, 1.308, 1.02], [0.0, 0.099, 1.087], [-3.038, 0.099, 1.087], [-1.519, 2.918, 1.897], [-4.557, 2.918, 1.897], [0.0, 2.961, 2.931], [-3.038, 2.961, 2.931], [0.0, 5.772, 3.02], [-3.038, 5.772, 3.02], [-4.557, 0.006, 4.054], [-1.519, 0.006, 4.054], [0.0, 2.826, 4.864], [-3.038, 2.826, 4.864], [-4.557, 1.616, 4.931], [-1.519, 1.616, 4.931], [-4.543, 4.22, 5.032], [-1.529, 4.222, 5.031], [0.0, 3.053, 6.853], [-3.031, 3.032, 6.878], [0.009, 5.57, 6.952], [-3.036, 5.631, 7.005], [-1.539, 4.416, 7.062], [-4.527, 4.408, 7.078], [-5.992, 1.411, 7.709], [-3.102, 1.443, 7.896], [-1.453, 1.476, 8.756], [-4.615, 1.504, 8.848], [-1.557, 4.313, 9.054], [-4.494, 4.313, 9.114], [0.01, 4.027, 9.985], [-3.02, 4.459, 10.265], [-1.175, 1.106, 10.51], [-2.877, 0.489, 10.948], [-0.218, 2.572, 11.122], [-0.178, 5.48, 11.174], [-2.634, 3.567, 12.634], [-3.553, 0.829, 12.705], [-5.509, 2.298, 12.899], [-0.424, 5.494, 13.054], [-1.642, 1.669, 14.16], [-4.515, 4.422, 14.314], [-2.449, 5.344, 14.454], [-0.578, 3.647, 14.52], [-0.573, 5.455, 16.061], [-2.527, 3.512, 15.998], [-3.602, 0.718, 16.137], [-5.48, 2.493, 16.183], [-1.519, 1.607, 17.763], [-5.526, 0.718, 17.851], [-4.508, 4.529, 17.683], [-3.587, 2.492, 17.881], [-5.532, 2.557, 19.383], [-3.58, 0.673, 19.405], [-2.457, 3.596, 19.589], [-0.548, 5.415, 19.586], [-4.546, 4.513, 21.164], [-0.534, 3.611, 21.191], [-1.494, 1.598, 21.186], [-2.477, 5.404, 21.178], [-0.544, 5.399, 22.801], [-2.48, 3.606, 22.783], [-3.569, 0.661, 22.983], [-5.483, 2.548, 22.973], [-1.483, 1.659, 24.566], [-5.507, 0.706, 24.512], [-4.47, 4.539, 24.696], [-3.579, 2.496, 24.529], [-5.536, 2.457, 26.137], [-3.447, 0.807, 26.199], [-2.446, 3.467, 26.444], [-0.658, 5.558, 26.357]]}}, {"contact_face": "(100)", "contact_strains_percent": [-5.1, -6.0], "area_angstrom2": 35.3, "formula": "Co12Ga66O48", "electron_barrier_eV": 0.9, "hole_barrier_eV": 3.28, "interface_energy_J_per_m2": 1.33, "k_mesh": [6, 4, 1], "largest_force_eV_per_angstrom": 0.115, "relaxation_settled": true, "thickest_mixed_layer_angstrom": 0.0, "contact_atoms": 46, "contact_atoms_over_3.6_angstrom_from_the_semiconductors": 36, "structure_from_the_learned_potential": {"lattice_angstrom": [[0.0, 5.808, 0.0], [-6.077, 0.0, 0.0], [1.523, -0.36, 44.033]], "species": ["Co", "Ga", "Ga", "Ga", "Ga", "Co", "Ga", "Ga", "Co", "Ga", "Ga", "Ga", "O", "O", "O", "O", "Ga", "Ga", "Ga", "O", "O", "O", "O", "Ga", "Ga", "Ga", "Ga", "O", "O", "O", "O", "O", "O", "O", "O", "Ga", "Ga", "Ga", "Ga", "O", "O", "O", "O", "Ga", "Ga", "Ga", "Ga", "O", "O", "O", "O", "O", "O", "O", "O", "Ga", "Ga", "Ga", "Ga", "O", "O", "O", "O", "Ga", "Ga", "Ga", "Ga", "O", "O", "O", "O", "O", "O", "O", "O", "Ga", "Ga", "Ga", "Ga", "O", "O", "O", "O", "Ga", "Ga", "Ga", "O", "O", "O", "O", "Ga", "Ga", "Ga", "Co", "Ga", "Ga", "Co", "Ga", "Ga", "Ga", "Ga", "Co", "Co", "Ga", "Ga", "Ga", "Ga", "Ga", "Ga", "Co", "Co", "Ga", "Ga", "Ga", "Ga", "Ga", "Ga", "Co", "Co", "Ga", "Ga", "Ga", "Ga", "Ga", "Ga", "Co"], "cartesian_positions_angstrom": [[-6.075, 4.482, -16.606], [-4.556, 0.38, -16.446], [-1.52, 0.382, -16.444], [-3.054, 2.63, -15.716], [-0.018, 2.592, -15.324], [0.005, 0.434, -14.549], [-4.595, 4.602, -13.953], [-1.466, 4.602, -13.948], [-3.03, 3.07, -13.539], [-4.539, 1.459, -13.112], [-1.532, 1.45, -13.108], [-3.039, 3.124, -11.098], [-4.709, 1.564, -11.108], [-1.36, 1.562, -11.105], [-4.646, 4.238, -10.906], [-1.431, 4.239, -10.907], [-6.078, 2.972, -10.655], [-4.581, 0.043, -10.008], [-1.49, 0.043, -10.005], [-3.037, 0.099, -9.039], [-3.04, 2.886, -9.04], [-6.073, 0.087, -8.957], [-6.077, 2.856, -8.82], [-4.496, 2.919, -7.873], [-1.581, 2.919, -7.873], [-3.039, 5.763, -7.042], [0.0, 5.733, -7.031], [-4.536, 4.538, -7.027], [-1.54, 4.539, -7.029], [-4.533, 1.343, -6.891], [-1.544, 1.343, -6.891], [-3.037, 0.151, -5.058], [0.001, 0.147, -5.076], [-3.038, 2.77, -4.931], [0.0, 2.77, -4.931], [-1.519, 1.561, -4.864], [-4.557, 1.561, -4.864], [-3.038, 4.38, -4.054], [0.0, 4.38, -4.054], [-1.519, 4.423, -3.02], [-4.557, 4.423, -3.02], [-1.519, 1.426, -2.931], [-4.557, 1.426, -2.931], [0.0, 1.469, -1.897], [-3.038, 1.469, -1.897], [-1.519, 4.288, -1.087], [-4.557, 4.288, -1.087], [0.0, 3.079, -1.02], [-3.038, 3.079, -1.02], [0.0, 5.69, -0.913], [-3.038, 5.69, -0.913], [-1.519, 4.504, 0.913], [-4.557, 4.504, 0.913], [-1.519, 1.308, 1.02], [-4.557, 1.308, 1.02], [0.0, 0.099, 1.087], [-3.038, 0.099, 1.087], [-1.519, 2.918, 1.897], [-4.557, 2.918, 1.897], [0.0, 2.961, 2.931], [-3.038, 2.961, 2.931], [0.0, 5.772, 3.02], [-3.038, 5.772, 3.02], [-4.557, 0.006, 4.054], [-1.519, 0.006, 4.054], [0.0, 2.826, 4.864], [-3.038, 2.826, 4.864], [-4.557, 1.616, 4.931], [-1.519, 1.616, 4.931], [-4.557, 4.24, 5.078], [-1.519, 4.236, 5.059], [-0.024, 3.044, 6.891], [-3.014, 3.043, 6.891], [-0.022, 5.655, 7.029], [-3.017, 5.655, 7.029], [-4.558, 4.463, 7.031], [-1.52, 4.432, 7.043], [-0.06, 1.468, 7.873], [-2.975, 1.468, 7.874], [-4.556, 1.529, 8.82], [-4.558, 4.298, 8.958], [-1.517, 1.501, 9.041], [-1.52, 4.286, 9.038], [-3.065, 4.344, 10.007], [-6.051, 4.343, 10.008], [-4.558, 1.414, 10.657], [-5.988, 0.146, 10.91], [-3.127, 0.145, 10.912], [-3.192, 2.822, 11.103], [-5.923, 2.822, 11.106], [-1.518, 1.265, 11.098], [-3.018, 2.935, 13.104], [-6.086, 2.941, 13.109], [-1.512, 1.328, 13.536], [-3.08, 5.599, 13.908], [-6.02, 5.606, 13.943], [-4.547, 3.967, 14.541], [-4.544, 1.806, 15.325], [-1.516, 1.762, 15.716], [-3.022, 4.031, 16.433], [-6.071, 4.019, 16.439], [-4.554, 5.728, 16.607], [-1.513, 2.908, 17.799], [-3.076, 1.172, 17.831], [0.047, 1.17, 17.833], [-4.554, 4.858, 18.773], [-1.515, 4.963, 18.724], [-3.008, 2.905, 19.771], [-0.021, 2.903, 19.772], [-1.515, 1.15, 19.809], [-4.553, 4.048, 21.024], [-3.06, 5.795, 21.02], [-6.05, 5.794, 21.025], [-4.553, 2.019, 22.014], [-1.515, 2.017, 22.02], [-3.05, 4.056, 23.003], [-6.05, 4.056, 23.008], [-4.55, 5.801, 23.008], [-1.512, 2.893, 24.222], [-3.004, 1.133, 24.258], [-0.021, 1.133, 24.262], [-4.554, 4.98, 25.256], [-1.517, 4.882, 25.313], [-3.082, 2.865, 26.197], [0.048, 2.866, 26.202], [-1.515, 1.134, 26.227]]}, "structure_relaxed_in_r2scan": {"lattice_angstrom": [[0.0, 5.808, 0.0], [-6.077, 0.0, 0.0], [1.529, -0.248, 44.133]], "species": ["Co", "Ga", "Ga", "Ga", "Ga", "Co", "Ga", "Ga", "Co", "Ga", "Ga", "Ga", "O", "O", "O", "O", "Ga", "Ga", "Ga", "O", "O", "O", "O", "Ga", "Ga", "Ga", "Ga", "O", "O", "O", "O", "O", "O", "O", "O", "Ga", "Ga", "Ga", "Ga", "O", "O", "O", "O", "Ga", "Ga", "Ga", "Ga", "O", "O", "O", "O", "O", "O", "O", "O", "Ga", "Ga", "Ga", "Ga", "O", "O", "O", "O", "Ga", "Ga", "Ga", "Ga", "O", "O", "O", "O", "O", "O", "O", "O", "Ga", "Ga", "Ga", "Ga", "O", "O", "O", "O", "Ga", "Ga", "Ga", "O", "O", "O", "O", "Ga", "Ga", "Ga", "Co", "Ga", "Ga", "Co", "Ga", "Ga", "Ga", "Ga", "Co", "Co", "Ga", "Ga", "Ga", "Ga", "Ga", "Ga", "Co", "Co", "Ga", "Ga", "Ga", "Ga", "Ga", "Ga", "Co", "Co", "Ga", "Ga", "Ga", "Ga", "Ga", "Ga", "Co"], "cartesian_positions_angstrom": [[-6.081, 4.414, -16.672], [-4.594, 0.35, -16.512], [-1.495, 0.348, -16.512], [-3.066, 2.588, -15.776], [-0.044, 2.547, -15.378], [-0.002, 0.388, -14.633], [-4.601, 4.566, -14.01], [-1.477, 4.575, -13.994], [-3.034, 3.04, -13.593], [-4.573, 1.446, -13.169], [-1.506, 1.438, -13.158], [-3.039, 3.191, -11.215], [-4.709, 1.559, -11.125], [-1.362, 1.556, -11.121], [-4.654, 4.242, -10.888], [-1.42, 4.239, -10.885], [-6.075, 2.957, -10.646], [-4.586, 0.056, -10.005], [-1.488, 0.053, -10.002], [-3.038, 0.096, -9.021], [-3.035, 2.896, -8.979], [-6.074, 0.09, -8.935], [-6.074, 2.863, -8.799], [-4.496, 2.933, -7.862], [-1.576, 2.933, -7.862], [-3.036, 5.768, -7.045], [0.003, 5.741, -7.023], [-4.538, 4.549, -6.988], [-1.532, 4.549, -6.989], [-4.536, 1.346, -6.866], [-1.535, 1.346, -6.866], [-3.038, 0.162, -5.024], [0.0, 0.16, -5.038], [-3.038, 2.77, -4.931], [0.0, 2.77, -4.931], [-1.519, 1.561, -4.864], [-4.557, 1.561, -4.864], [-3.038, 4.38, -4.054], [0.0, 4.38, -4.054], [-1.519, 4.423, -3.02], [-4.557, 4.423, -3.02], [-1.519, 1.426, -2.931], [-4.557, 1.426, -2.931], [0.0, 1.469, -1.897], [-3.038, 1.469, -1.897], [-1.519, 4.288, -1.087], [-4.557, 4.288, -1.087], [0.0, 3.079, -1.02], [-3.038, 3.079, -1.02], [0.0, 5.69, -0.913], [-3.038, 5.69, -0.913], [-1.519, 4.504, 0.913], [-4.557, 4.504, 0.913], [-1.519, 1.308, 1.02], [-4.557, 1.308, 1.02], [0.0, 0.099, 1.087], [-3.038, 0.099, 1.087], [-1.519, 2.918, 1.897], [-4.557, 2.918, 1.897], [0.0, 2.961, 2.931], [-3.038, 2.961, 2.931], [0.0, 5.772, 3.02], [-3.038, 5.772, 3.02], [-4.557, 0.006, 4.054], [-1.519, 0.006, 4.054], [0.0, 2.826, 4.864], [-3.038, 2.826, 4.864], [-4.557, 1.616, 4.931], [-1.519, 1.616, 4.931], [-4.557, 4.226, 5.036], [-1.519, 4.223, 5.021], [-0.02, 3.037, 6.865], [-3.018, 3.038, 6.865], [-0.017, 5.644, 6.984], [-3.021, 5.643, 6.984], [-4.558, 4.452, 7.018], [-1.519, 4.424, 7.04], [-0.06, 1.45, 7.859], [-2.979, 1.45, 7.859], [-4.558, 1.517, 8.792], [-4.557, 4.289, 8.926], [-1.52, 1.483, 8.98], [-1.519, 4.284, 9.013], [-3.068, 4.324, 9.994], [-6.046, 4.324, 9.994], [-4.557, 1.418, 10.639], [-5.977, 0.137, 10.873], [-3.137, 0.137, 10.873], [-3.192, 2.817, 11.106], [-5.921, 2.818, 11.108], [-1.518, 1.2, 11.184], [-3.048, 2.92, 13.15], [-6.059, 2.921, 13.155], [-1.516, 1.32, 13.569], [-3.077, 5.597, 13.97], [-6.026, 5.604, 13.988], [-4.551, 3.975, 14.616], [-4.542, 1.816, 15.365], [-1.513, 1.772, 15.749], [-3.058, 4.013, 16.49], [-6.042, 4.008, 16.492], [-4.553, 5.75, 16.651], [-1.514, 2.934, 17.852], [-3.085, 1.203, 17.873], [0.056, 1.202, 17.874], [-4.554, 4.873, 18.805], [-1.515, 5.003, 18.741], [-2.989, 2.941, 19.82], [-0.04, 2.941, 19.82], [-1.515, 1.168, 19.856], [-4.553, 4.069, 21.06], [-3.064, 5.818, 21.054], [-6.044, 5.817, 21.056], [-4.554, 2.048, 22.053], [-1.515, 2.046, 22.056], [-3.06, 4.088, 23.05], [-6.044, 4.088, 23.053], [-4.552, 5.836, 23.048], [-1.514, 2.931, 24.252], [-2.988, 1.155, 24.288], [-0.039, 1.157, 24.291], [-4.553, 5.032, 25.302], [-1.518, 4.9, 25.377], [-3.096, 2.893, 26.231], [0.06, 2.895, 26.238], [-1.515, 1.167, 26.256]]}}], "notes_on_the_results": {"notes": ["the search could add or remove atoms at the chemical potentials given, as if from a reservoir, and the interface energy includes what that gained; had the two crystals been their only source, with pure elements left over, the same cells would give 1.50 J/m², or less if those elements reacted in turn", "the valence edge is the highest level on the k-mesh, without spin–orbit coupling, so the gap and the hole barrier may be a little over this method's converged values"]}, "run_times": ["structure search with the learned potential PET-MAD, 3 runs (114 to 178 atoms): 419 to 879 s each on 16 vCPUs (AMD EPYC, Intel Xeon).", "r²SCAN relaxation, 3 runs (114 to 178 atoms): 97 to 719 s each on 16 vCPUs (AMD EPYC, Intel Xeon).", "r²SCAN single point (178 atoms): 2,512 s on 16 vCPUs (AMD EPYC).", "r²SCAN single point, 2 runs (114 to 126 atoms): 180 to 208 s each on 16 vCPUs (Intel Xeon)."]}